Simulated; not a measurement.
{"formula": "LiSn2As2", "space_group": "R-3m", "property": "sound speeds, the Debye temperature, and rough estimates of the thermal conductivity", "method": {"name": "Christoffel's equation for sound, starting from the crystal as relaxed in SCAN", "program": "VASP 6.6.1", "in_general": "The elastic constants, from strained cells in the ground state's own method, give the speeds and the Debye temperature. Cahill's model gives the conductivity of a glass, and Slack's formula a rough one for the crystal, with no scattering calculated and the anharmonicity guessed from Poisson's ratio. In our test on 51 measured crystals, with r²SCAN's elastic constants, Slack's was typically off by a factor of 2.6, either way. The ground state's own program gives the stresses. Our own scripts fit the elastic constants to them, and apply the published formulas.", "caveats": ["The real crystal has Sn in place of some of this Li. This is the ideal LiSn₂As₂."]}, "values": {"longitudinal_sound_speed_of_a_polycrystal_in_km/s": null, "shear_sound_speed_of_a_polycrystal_in_km/s": null, "Debye_mean_of_the_sound_speeds_in_km/s": null, "highest_sound_speed_in_any_direction_in_km/s": null, "lowest_sound_speed_in_any_direction_in_km/s": null, "acoustic_impedance_of_a_polycrystal_in_MRayl": null, "Debye_temperature_from_the_elastic_constants_in_K": null, "least_lattice_thermal_conductivity_at_300_K_by_Cahill's_model_in_W/(m_K)": null, "lattice_thermal_conductivity_at_300_K_by_Slack's_formula_in_W/(m_K)": null}, "structure": {"cell": {"a": 3.997, "c": 25.628}, "sites": [["Li", "3a", 0, 0, 0], ["Sn", "6c", 0, 0, 0.2144], ["As", "6c", 0, 0, 0.3983]], "relaxed_in": "SCAN", "starting_structure": "a calculated one, made by putting other elements into a structure from the Materials Project or the Crystallography Open Database and relaxing it with the learned potential PET-OMat"}, "notes_on_the_results": {"notes": ["Sound, from the elastic constants by VASP's SCAN: not settled, since a strained cell's calculation failed."]}, "run_times": {"this_calculation": ["The learned potential PET-OMat, finite-difference Hessian to precondition DFT's relaxation, 3 runs (5 atoms): 11 to 14 s each on 4 vCPUs (AMD EPYC), summing to 37 s.", "VASP, SCAN relaxation in a fixed cell for the elastic constants (5 atoms, 17×17×17 k-mesh, 3 steps): 72 min on 32 vCPUs (AMD EPYC).", "VASP, SCAN relaxation in a fixed cell for the elastic constants, unfinished (5 atoms, 17×17×17 k-mesh): 5.0 h on 32 vCPUs (AMD EPYC).", "Together these used 198 vCPU-hours."]}}